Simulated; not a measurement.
{"formula": "HfZrGa2", "space_group": "I-4m2", "property": "relaxed structure and formation energy", "method": {"name": "r²SCAN", "program": "dft", "known_error": "On alloys and other crystals with few anions or none in our tests, it missed measured formation enthalpies by 0.05 eV per atom and volumes by 1.5% on average. Its competing phases and elements may have used any of our builds. Put on one zero, their energies agreed within 0.13 meV per atom in nine of ten, but about one magnetic run in fifty ended in another state."}, "notes": ["A learned potential took the relaxation's first steps, and DFT finished it. No distortion of lower symmetry was looked for, except any that an order of spins or orbitals brings, so the crystal may be unstable against one.", "The values with spin–orbit coupling rest on a further run, with no atom moved. All the others leave it out.", "The hull is built from a list of measured and predicted phases of these elements, in the same method. Most of those were relaxed by a learned potential and then loosely by DFT, which in a few left the potential's cell as it was.", "In our tests the cohesive energies of 22 transition metals missed by 0.4 eV per atom on average, and a compound carries its elements' errors in proportion.", "The states at the Fermi level are averaged over about 0.1 eV.", "A label such as Ga1 counts that element's sites, in the structure's order.", "The formation energy is relative to hcp Hf, ω-Zr (lower in r²SCAN than its usual form) and α-Ga."], "structure": {"cell": {"a": 3.848, "c": 20.33}, "sites": [["Hf", "4e", 0, 0, 0.1979], ["Zr", "4f", 0, 0.5, 0.0532], ["Ga", "4e", 0, 0, 0.3343], ["Ga", "4f", 0, 0.5, 0.5859]], "relaxed_in": "r²SCAN", "before_relaxation": {"source": "a calculated one from the Open Quantum Materials Database", "space_group": "I-4m2", "cell": {"a": 3.858, "c": 20.374}, "sites": [["Hf", "4e", 0, 0, 0.1979], ["Zr", "4f", 0, 0.5, 0.0532], ["Ga", "4e", 0, 0, 0.3341], ["Ga", "4f", 0, 0.5, 0.5853]]}}, "values": {"formation_energy_eV_per_atom": -0.664, "energy_above_hull_meV_per_atom": 0, "cohesive_energy_eV_per_atom": 5.1, "band_gap_eV": 0.0, "states_at_fermi_level_per_eV_per_atom": 0.43, "unenhanced_sommerfeld_coefficient_mJ_per_K2_per_mol_of_atoms": 1.02, "density_g_per_cm3": 9.03, "volume_Å3_per_atom": 18.81, "magnetic_order": "none", "formation_energy_with_spin_orbit_eV_per_atom": -0.664, "band_gap_with_spin_orbit_eV": 0.0, "states_at_fermi_level_with_spin_orbit_per_eV_per_atom": 0.43, "dimensions_of_bonding": 3, "is_polar": false, "nearest_neighbours_Å": {"Ga–Ga": 2.52, "Hf–Ga": 2.77, "Zr–Ga": 2.8}, "neighbours": {"Hf": "7 Ga (1 at 2.77, 4 at 2.80 and 2 at 2.98 Å), 4 Hf at 3.45 Å and 2 Zr at 3.51 Å", "Zr": "7 Ga (4 at 2.80, 1 at 2.83 and 2 at 2.99 Å), 4 Zr at 3.48 Å and 2 Hf at 3.51 Å", "Ga1": "2 Ga at 2.52 Å (100° apart), 5 Hf (1 at 2.77 and 4 at 2.80 Å) and 2 Zr at 2.99 Å", "Ga2": "2 Ga at 2.52 Å (100° apart), 5 Zr (4 at 2.80 and 1 at 2.83 Å) and 2 Hf at 2.98 Å"}, "lowest_mixture_of_other_formulas": [{"formula": "HfGa", "space_group": "I4_1/amd", "share_of_atoms": 0.5, "formation_energy_eV_per_atom": -0.604, "structure_is_by_analogy": true}, {"formula": "ZrGa", "space_group": "I4_1/amd", "share_of_atoms": 0.5, "formation_energy_eV_per_atom": -0.724, "structure_is_from": "the Materials Project"}], "energy_above_that_mixture_meV_per_atom": 0}, "notes_on_the_results": {"notes": ["The HfGa in the mixture lies 29 meV per atom below a measured form, which is in space group Pbcm (COD 1522450).", "Another structure of this formula, one from Alexandria in space group Amm2, lies 1 meV per atom above the crystal, which counts as a tie, and has nearly the same volume.", "No lower state came from starting with parallel or opposed spins."]}, "run_times": {"relaxation_and_ground_state": ["The learned potential PET-MAD, first guess at the structure, which DFT may not use (8 atoms): 9 s on 4 vCPUs (AMD EPYC).", "r²SCAN single point, 10 runs: from 13 s (8 atoms, 243 k-points, light settings) to 70 s (16 atoms, 128 k-points, spin-polarised, light settings) on 4 vCPUs (Intel Xeon), summing to 4.8 min.", "r²SCAN single point, 2 runs (16 atoms, spin-polarised, light settings): 20 s (128 k-points) and 52 s (196 k-points) on 16 vCPUs.", "r²SCAN relaxation (8 atoms, 256 k-points, 5 steps): 30 s on 4 vCPUs (Intel Xeon).", "r²SCAN single point with band energies (8 atoms, 288 k-points, bands at 157 k-points): 50 s on 4 vCPUs (Intel Xeon).", "r²SCAN single point with density of states (8 atoms, 144 k-points, 1,152-point k-mesh for the density of states): 37 s on 4 vCPUs (Intel Xeon).", "r²SCAN+SOC single point with density of states (8 atoms, 144 k-points, 1,152-point k-mesh for the density of states): 37 s on 16 vCPUs (Intel Xeon).", "Together these used 57 vCPU-minutes."]}}